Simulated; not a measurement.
{"formula": "C18H9Cl2F3N4O", "space_group": "P2_1", "property": "relaxed structure and formation energy", "method": {"name": "r²SCAN+rVV10", "program": "dft", "known_error": "On molecular and organic crystals with hydrogen in our tests, none with a Hubbard U, it put 14 formation energies 0.1 eV per atom below their measured enthalpies, and made volumes 5% too small, on average. Its competing phases and elements may have used any of our builds. Put on one zero, their energies agreed within 0.13 meV per atom in nine of ten, but about one magnetic run in fifty ended in another state."}, "notes": ["The hull is built from a list of measured and predicted phases of these elements, in the same method. Most of those were relaxed by a learned potential and then loosely by DFT, which in a few left the potential's cell as it was.", "The formation energy leaves out zero-point energy, which matters with so much hydrogen.", "The cohesive energy is relative to free atoms, and not to free molecules.", "An organic compound can lie far above the hull and still keep, since its bonds change only over high barriers.", "The groups are judged by their atoms' distances, and leave out bonds to metals.", "A label such as C1 counts that element's sites, in the structure's order.", "The formation energy is relative to graphite, H₂ molecules, O₂ molecules, N₂ molecules, Cl₂ molecules and F₂ molecules.", "Our list of phases has no other structure of this formula, so none was compared.", "In a crystal of molecules, the gap in r²SCAN+rVV10 was typically 35 to 45% narrower than by G₀W₀ in our tests."], "caution": "Some of these results are doubtful; see the notes after them.", "structure": {"cell": {"a": 7.38, "b": 9.113, "c": 12.591, "beta": 97.45}, "sites": [["C", "2a", 0.0036, 0.0082, 0.062], ["C", "2a", 0.0451, 0.353, 0.2927], ["C", "2a", 0.0271, 0.7293, 0.6648], ["C", "2a", 0.0553, 0.9339, 0.7893], ["C", "2a", 0.1378, 0.1176, 0.0802], ["C", "2a", 0.1667, 0.5167, 0.0036], ["C", "2a", 0.2036, 0.6837, 0.7038], ["C", "2a", 0.212, 0.7614, 0.3292], ["C", "2a", 0.2278, 0.8867, 0.8308], ["C", "2a", 0.2741, 0.0536, 0.1512], ["C", "2a", 0.3002, 0.8095, 0.2431], ["C", "2a", 0.3052, 0.7614, 0.7894], ["C", "2a", 0.2932, 0.6586, 0.4012], ["C", "2a", 0.4443, 0, 0.5301], ["C", "2a", 0.4434, 0.1516, 0.695], ["C", "2a", 0.4723, 0.7521, 0.2318], ["C", "2a", 0.4654, 0.6055, 0.3884], ["C", "2a", 0.4831, 0.7141, 0.8349], ["H", "2a", -0.002, 0.0324, 0.8197], ["H", "2a", 0.0501, 0.1676, 0.3993], ["H", "2a", 0.1322, 0.2271, 0.048], ["H", "2a", 0.1823, 0.3875, 0.324], ["H", "2a", 0.2253, 0.6235, 0.4681], ["H", "2a", 0.3084, 0.9467, 0.895], ["H", "2a", 0.31, 0.1091, 0.705], ["H", "2a", 0.3993, 0.5512, 0.6986], ["H", "2a", 0.4506, 0.2769, 0.0972], ["O", "2a", 0.2747, 0.5681, 0.6586], ["N", "2a", 0.0501, 0.8835, 0.1156], ["N", "2a", 0.2144, 0.9137, 0.1699], ["N", "2a", 0.3057, 0.522, 0.0578], ["N", "2a", 0.4395, 0.0996, 0.2011], ["Cl", "2a", 0.0051, 0.8347, 0.3498], ["Cl", "2a", 0.4171, 0.3025, 0.8742], ["F", "2a", 0.3023, 0.9305, 0.564], ["F", "2a", 0.3791, 0.0687, 0.4377], ["F", "2a", 0.4378, 0.3969, 0.4953]], "relaxed_in": "r²SCAN+rVV10", "before_relaxation": {"source": "a measured one from the Crystallography Open Database", "space_group": "P2_1", "cell": {"a": 7.448, "b": 9.376, "c": 13.137, "beta": 98.82}, "sites": [["C", "2a", 0.0064, 0, 0.0623], ["C", "2a", 0.0323, 0.3544, 0.2888], ["C", "2a", 0.0331, 0.7392, 0.6665], ["C", "2a", 0.0706, 0.9227, 0.7929], ["C", "2a", 0.1366, 0.107, 0.082], ["C", "2a", 0.1651, 0.5066, 0.0055], ["C", "2a", 0.2054, 0.6865, 0.7035], ["C", "2a", 0.2255, 0.7658, 0.3235], ["C", "2a", 0.2377, 0.8728, 0.8309], ["C", "2a", 0.2715, 0.0474, 0.1519], ["C", "2a", 0.3053, 0.8096, 0.2387], ["C", "2a", 0.3101, 0.7533, 0.7884], ["C", "2a", 0.311, 0.6693, 0.3923], ["C", "2a", 0.4295, 0.0127, 0.5428], ["C", "2a", 0.4407, 0.1563, 0.7025], ["C", "2a", 0.4711, 0.7516, 0.2268], ["C", "2a", 0.4788, 0.6164, 0.3794], ["C", "2a", 0.4868, 0.7011, 0.8328], ["H", "2a", 0.0251, 0.0029, 0.8219], ["H", "2a", 0.0376, 0.1951, 0.3891], ["H", "2a", 0.133, 0.1983, 0.0541], ["H", "2a", 0.1482, 0.3878, 0.3137], ["H", "2a", 0.2562, 0.6393, 0.4477], ["H", "2a", 0.3058, 0.9191, 0.8864], ["H", "2a", 0.3276, 0.1198, 0.7107], ["H", "2a", 0.37, 0.5537, 0.683], ["H", "2a", 0.4511, 0.2477, 0.1099], ["O", "2a", 0.2675, 0.5741, 0.6548], ["N", "2a", 0.0534, 0.879, 0.1125], ["N", "2a", 0.2163, 0.9108, 0.1683], ["N", "2a", 0.2993, 0.5088, 0.0598], ["N", "2a", 0.4377, 0.0929, 0.2035], ["Cl", "2a", 0.0208, 0.8389, 0.3439], ["Cl", "2a", 0.427, 0.299, 0.8779], ["F", "2a", 0.2745, 0.9683, 0.5633], ["F", "2a", 0.3915, 0.0652, 0.4513], ["F", "2a", 0.4767, 0.403, 0.4667]]}}, "values": {"formation_energy_eV_per_atom": -0.183, "energy_above_hull_meV_per_atom": 335, "cohesive_energy_eV_per_atom": 5.24, "band_gap_eV": 2.65, "gap_is_direct": false, "least_direct_gap_eV": 2.66, "density_g_per_cm3": 1.68, "volume_Å3_per_atom": 11.35, "magnetic_order": "none", "covalent_groups_of_non_metals_per_formula_unit": {"C18H9Cl2F3N4O": 1}, "dimensions_of_bonding": 0, "is_polar": true, "nearest_neighbours_Å": {"H–O": 1.0, "C–H": 1.08, "C–N": 1.16, "C–F": 1.34, "C–O": 1.34, "N–N": 1.34, "C–C": 1.38, "C–Cl": 1.72}, "neighbours": {"C1 and C11": "1 N at 1.34 to 1.41 Å and 2 C at 1.40 to 1.41 Å", "C2, C3, C4, C5, C9, C13 and C15": "1 H at 1.08 to 1.09 Å and 2 C at 1.38 to 1.41 Å (C–C–C 104 to 121°)", "C6": "1 N at 1.16 Å and 1 C at 1.41 Å (N–C–C 179°)", "C7": "1 O at 1.34 Å and 2 C at 1.39 and 1.42 Å", "C8 and C16": "2 C at 1.38 to 1.40 Å (121° apart) and 1 Cl at 1.72 Å", "C10": "2 N at 1.36 and 1.38 Å and 1 C at 1.38 Å", "C12 and C17": "3 C at 1.38 to 1.50 Å", "C14": "3 F (1 at 1.34 and 2 at 1.35 Å) and 1 C at 1.50 Å", "C18": "1 H at 1.09 Å, 1 N at 1.30 Å and 1 C at 1.43 Å (N–C–C 122°)", "H1, H2, H3, H4, H5, H6, H7 and H9": "1 C at 1.08 to 1.09 Å", "H8": "1 O at 1.00 Å, facing 1 N at 1.68 Å (O–H···N 149°)", "O": "1 H at 1.00 Å and 1 C at 1.34 Å", "N1": "1 N at 1.34 Å and 1 C at 1.34 Å (N–N–C 104°)", "N2": "1 N at 1.34 Å and 2 C at 1.38 and 1.41 Å", "N3": "1 C at 1.16 Å", "N4": "2 C at 1.30 and 1.36 Å (120° apart)", "Cl1 and Cl2": "1 C at 1.72 Å", "F1, F2 and F3": "1 C at 1.34 to 1.35 Å"}, "lowest_mixture_of_other_formulas": [{"formula": "C", "share_of_atoms": 0.457}, {"formula": "NH4Cl", "space_group": "P-43m", "share_of_atoms": 0.324, "formation_energy_eV_per_atom": -0.706, "structure_is_from": "the Materials Project"}, {"formula": "CF4", "space_group": "C2/c", "share_of_atoms": 0.082, "formation_energy_eV_per_atom": -2.036, "structure_is_from": "the Materials Project"}, {"formula": "N2", "space_group": "P4_2/mnm", "share_of_atoms": 0.05, "formation_energy_eV_per_atom": -0.047, "structure_is_from": "the Materials Project"}, {"formula": "NH4(HF)3F", "space_group": "R3c", "share_of_atoms": 0.046, "formation_energy_eV_per_atom": -1.365, "structure_is_from": "the Materials Project"}, {"formula": "CO2", "space_group": "Pa-3", "share_of_atoms": 0.041, "formation_energy_eV_per_atom": -1.384, "structure_is_from": "the Materials Project"}], "energy_above_that_mixture_meV_per_atom": 335}, "measured": ["Measured at 298 K: a = 7.448 Å, b = 9.376 Å, c = 13.137 Å and β = 98.82° (Yang et al., Acta Crystallographica E, 2006; COD 2208203). The relaxed volume is 7.4% smaller. In the measured cell, the relaxed fractional coordinates put the farthest atom 0.51 Å from its measured place. One C atom's 3 nearest F in the measured crystal lie at a mean of 1.28 Å, and in the relaxed one the same atoms lie at a mean of 1.35 Å. Either the calculation or the measurement may be at fault, since published coordinates are often much less sure than the cell."], "notes_on_the_results": {"notes": ["DFT reaches this structure both by itself and after a learned potential has taken the relaxation's first steps. No distortion of lower symmetry was looked for, except any that an order of spins or orbitals brings, so the crystal may be unstable against one.", "The crystal's relaxation moved far from the starting structure.", "Its volume ends 7% smaller than in the measured structure from which it began. The calculation leaves out thermal and zero-point expansion.", "The strongest bonds, judged by their lengths, form separate C₁₈H₉ON₄Cl₂F₃ groups, and the shortest contact between those is H–O at 2.43 Å. Between atoms other than H it is O–Cl at 2.96 Å.", "No moments survive from a start with parallel spins.", "The band gap is indirect, from the zone-boundary point k = (0.5, 0, −0.5) to the zone-boundary point k = (0.5, 0.5, −0.5). The least direct gap lies at the zone-boundary point k = (0.5, 0.5, −0.5). Here k is in the reciprocal axes of the conventional cell."]}, "run_times": {"relaxation_and_ground_state": ["The learned potential PET-MAD, first guess at the structure, which DFT may not use (74 atoms): 61 s on 4 vCPUs (Intel Xeon).", "r²SCAN+rVV10 single point, 2 runs (74 atoms, 12 k-points, spin-polarised): 37 to 55 s each on 16 vCPUs (Intel Xeon).", "r²SCAN+rVV10 relaxation, 4 runs (74 atoms): from 47 s (48 k-points, 2 steps) to 1.9 min (12 k-points, 16 steps) on 16 vCPUs (Intel Xeon), summing to 6.1 min.", "r²SCAN+rVV10 single point with band energies, 3 runs (74 atoms, 12 k-points): from 29 s (bands at 10 k-points) to 91 s (bands at 31 k-points) on 16 vCPUs (Intel Xeon), summing to 3.4 min.", "Together these used 3.0 vCPU-hours."]}}